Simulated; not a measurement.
{"formula": "Ca2ScPd9", "space_group": "P4/mmm", "property": "relaxed structure and formation energy", "method": {"name": "r²SCAN", "program": "dft", "known_error": "On alloys and other crystals with few anions or none in our tests, it missed measured formation enthalpies by 0.05 eV per atom and volumes by 1.5% on average. Its competing phases and elements may have used any of our builds. Put on one zero, their energies agreed within 0.13 meV per atom in nine of ten, but about one magnetic run in fifty ended in another state."}, "notes": ["A learned potential took the relaxation's first steps, and DFT finished it. No distortion of lower symmetry was looked for, except any that an order of spins or orbitals brings, so the crystal may be unstable against one.", "The hull is built from a list of measured and predicted phases of these elements, in the same method. Most of those were relaxed by a learned potential and then loosely by DFT, which in a few left the potential's cell as it was.", "In our tests the cohesive energies of 22 transition metals missed by 0.4 eV per atom on average, and a compound carries its elements' errors in proportion.", "The states at the Fermi level are averaged over about 0.1 eV.", "A label such as Pd1 counts that element's sites, in the structure's order.", "The formation energy is relative to fcc Ca, hcp Sc (ferromagnetic in r²SCAN, unlike the real metal; the moments lower that metal by about 40 meV per Sc atom) and fcc Pd (ferromagnetic in r²SCAN, unlike the real metal; the moments lower that metal by about 10 meV per Pd atom).", "Our list of phases has no other structure of this formula, so none was compared."], "values": {"formation_energy_eV_per_atom": -0.637, "energy_above_hull_meV_per_atom": 33, "cohesive_energy_eV_per_atom": 4.4, "band_gap_eV": 0.0, "states_at_fermi_level_per_eV_per_atom": 0.67, "unenhanced_sommerfeld_coefficient_mJ_per_K2_per_mol_of_atoms": 1.59, "density_g_per_cm3": 9.01, "volume_Å3_per_atom": 16.63, "magnetic_order": "none", "dimensions_of_bonding": 3, "is_polar": false, "nearest_neighbours_Å": {"Pd–Pd": 2.78, "Sc–Pd": 2.78, "Ca–Pd": 2.87}, "neighbours": {"Ca": "12 Pd (4 at 2.87, 4 at 2.89 and 4 at 2.92 Å) [cuboctahedron]", "Sc": "12 Pd (8 at 2.78 and 4 at 2.87 Å) [cuboctahedron]", "Pd1": "8 Pd at 2.78 Å and 4 Sc at 2.87 Å [cuboctahedron]", "Pd2": "8 Pd (4 at 2.87 and 4 at 2.90 Å) and 4 Ca at 2.89 Å [cuboctahedron]", "Pd3": "4 Ca at 2.87 Å and 8 Pd (4 at 2.90 and 4 at 2.92 Å) [cuboctahedron]", "Pd4": "2 Sc at 2.78 Å, 8 Pd (2 at 2.78, 4 at 2.87 and 2 at 2.92 Å) and 2 Ca at 2.92 Å [cuboctahedron]"}, "shortest_distances_of_other_pairs_Å": {"Ca–Sc": 4.0}, "lowest_mixture_of_other_formulas": [{"formula": "CaPd3", "space_group": "R-3m", "share_of_atoms": 0.667, "formation_energy_eV_per_atom": -0.571, "structure_is_by_analogy": true}, {"formula": "ScPd3", "space_group": "Pm-3m", "share_of_atoms": 0.333, "formation_energy_eV_per_atom": -0.867, "structure_is_from": "the Materials Project"}], "energy_above_that_mixture_meV_per_atom": 33}, "structure": {"cell": {"a": 4.056, "c": 12.127}, "sites": [["Ca", "2g", 0, 0, 0.3297], ["Sc", "1a", 0, 0, 0], ["Pd", "1c", 0.5, 0.5, 0], ["Pd", "2e", 0, 0.5, 0.5], ["Pd", "2h", 0.5, 0.5, 0.3293], ["Pd", "4i", 0, 0.5, 0.1564]], "relaxed_in": "r²SCAN", "before_relaxation": {"source": "a calculated one from the Alexandria database", "space_group": "P4/mmm", "cell": {"a": 4.095, "c": 12.241}, "sites": [["Ca", "2g", 0, 0, 0.3299], ["Sc", "1a", 0, 0, 0], ["Pd", "1c", 0.5, 0.5, 0], ["Pd", "2e", 0, 0.5, 0.5], ["Pd", "2h", 0.5, 0.5, 0.3291], ["Pd", "4i", 0, 0.5, 0.1563]]}}, "notes_on_the_results": {"notes": ["No lower state came from starting with parallel spins."]}, "run_times": {"relaxation_and_ground_state": ["The learned potential PET-MAD, first guess at the structure, which DFT may not use (12 atoms): 10 s on 4 vCPUs (AMD EPYC).", "r²SCAN single point, 5 runs (12 atoms): from 9 s (50 k-points, spin-polarised) to 16 s (432 k-points) on 4 vCPUs (AMD EPYC), summing to 63 s.", "r²SCAN relaxation (12 atoms, 243 k-points, 4 steps): 12 s on 16 vCPUs (AMD EPYC).", "r²SCAN single point with band energies (12 atoms, 256 k-points, bands at 130 k-points): 13 s on 16 vCPUs (AMD EPYC).", "Together these used 12 vCPU-minutes."]}}